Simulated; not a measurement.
{"formula": "Sr3Ti2O7", "space_group": "I4/mmm", "property": "core-level binding energy in X-ray photoemission", "of": {"line": "Ti 2p3/2"}, "method": {"name": "HSE06 without the valence electrons' spin–orbit coupling, with a core electron taken out of one atom in a supercell of 96 atoms, and the valence electrons relaxed (ΔSCF)", "program": "dft", "known_error": "In our tests without moments, this calculation in HSE06 missed 25 measured lines of B to Ti by 0.45 eV on average, mostly on the low side."}, "notes": ["The hole leaves the supercell charged. The DFT code adds 0.39 eV for its periodic images, with the electrons' permittivity of 4.8 to 5.0 that it gives in r²SCAN.", "Counted from the valence band's top, an energy tells as much of that top as of the atom's charge, and a spectrum that is counted from the Fermi level would lie higher.", "The energies are the calculation's own, with no measured line to set their scale. In the supercell, the DFT code's search for a lower state of the electrons was off. Satellites, vibrations and surfaces are left out.", "The remaining notes are on the crystal's structure and ground state.", "The gap in r²SCAN is typically 20 to 30% too narrow, by our tests."], "values": {"binding_energy_from_the_valence_band_top_eV": 455.37, "counted_from": "the valence band's top"}, "structure": {"cell": {"a": 3.902, "c": 20.343}, "sites": [["Sr", "2a", 0, 0, 0], ["Sr", "4e", 0, 0, 0.1843], ["Ti", "4e", 0, 0, 0.4024], ["O", "2b", 0, 0, 0.5], ["O", "4e", 0, 0, 0.3064], ["O", "8g", 0, 0.5, 0.0961]], "relaxed_in": "r²SCAN", "starting_structure": "a measured one from the Crystallography Open Database"}, "ground_state": {"method": "r²SCAN", "program": "dft", "energy_above_hull_meV_per_atom": 0, "magnetic_order": "none"}, "notes_on_the_results": {"notes": ["The same calculation in plain r²SCAN gives 458.13 eV. Part of that difference is the core's own, and alike in all of the element's crystals."]}, "run_times": {"this_property": ["HSE06 single point (12 atoms, 48 k-points): 13 s on 16 vCPUs (AMD EPYC).", "r²SCAN DFPT permittivity and Born charges with their ground state (12 atoms, 128 k-points, further k-points of its own for the field's response): 9 s on 16 vCPUs (AMD EPYC).", "pydefect, image-charge correction: 1 s on 4 vCPUs (AMD EPYC).", "HSE06 ΔSCF core-level binding energy from a ground state and a spin-polarised core-hole run (96 atoms, 6 k-points): 37 min on 32 vCPUs (AMD EPYC).", "r²SCAN single point (12 atoms, 48 k-points): 5 s on 4 vCPUs (AMD EPYC).", "r²SCAN ΔSCF core-level binding energy from a ground state and a spin-polarised core-hole run (96 atoms, 6 k-points): 1.8 min on 16 vCPUs (AMD EPYC).", "Together these used 20 vCPU-hours."]}}